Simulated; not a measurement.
{"formula": "AgAlSe2", "space_group": "I-42d", "property": "an insulator's gap by self-consistent GW, the same whatever the starting functional", "method": {"name": "QSGW, starting from the crystal as relaxed in r²SCAN", "program": "VASP 6.6.1; our DFT code", "as_run": ["QSGW, by VASP on top of our DFT code's G₀W₀, on the structure that r²SCAN relaxed in our DFT code, without spin–orbit coupling or phonons. Starting from HSE06, the levels and orbitals are iterated in both G and the screening."], "by_quantity": ["band gap, least direct gap: QSGW"], "in_general": "Quasiparticle self-consistent GW iterates the levels and orbitals until they reproduce themselves, so it doesn't depend on the starting functional. Its screening lacks the attraction between electrons and holes and is too weak, so its gaps were 0.55 eV wider than measured ones on average over 154 crystals (Großmann and colleagues, 2025). Spin–orbit coupling and phonons, which both narrow gaps, are left out. Our DFT code calculates the first step and VASP the further cycles. Our own scripts extrapolate the first step in plane waves and k-points, add the cycles' change, corrected for their coarse mesh, and interpolate onto denser bands."}, "notes": ["QSGW, by VASP on top of our DFT code's G₀W₀, on the structure that r²SCAN relaxed in our DFT code, without spin–orbit coupling or phonons. Starting from HSE06, the levels and orbitals are iterated in both G and the screening."], "structure": {"cell": {"a": 6, "c": 10.939}, "sites": [["Ag", "4a", 0, 0, 0], ["Al", "4b", 0, 0, 0.5], ["Se", "8d", 0.2876, 0.25, 0.125]], "relaxed_in": "r²SCAN", "starting_structure": "a measured one from the Crystallography Open Database"}, "values": {"band_gap_by_QSGW_in_eV": 3.19, "least_direct_gap_by_QSGW_in_eV": 3.19}, "notes_on_the_results": {"notes": ["Band gap by QSGW: 3.19 eV, direct, at Γ.", "Between the two edge states HSE06 gives a gap of 2.31 eV, one step of GW from it gives 2.84 and QSGW gives 3.19."], "on_the_method": {"caveats": ["The numerical error is about ±0.09 eV, its largest part from the first step's extrapolations."], "uncertainty_of_the_calculation": {"band gap": "0.09 eV"}}}, "run_times": {"this_calculation": ["Our DFT code, G₀W₀@HSE06 quasiparticle energies with their ground state, 2 runs (8 atoms, 501 bands, 100 eV screening cutoff): 56 s (16 k-points) and 1.8 min (32 k-points) on 4 vCPUs (AMD EPYC).", "Our DFT code, G₀W₀@r²SCAN quasiparticle energies with their ground state, 4 runs (8 atoms, 4 k-points): from 7 s (501 bands, 100 eV screening cutoff) to 67 s (1,936 bands, 260 eV screening cutoff) on 4 vCPUs (AMD EPYC), summing to 1.9 min.", "Our DFT code, r²SCAN single point with band energies (8 atoms, 75 k-points, bands at 6 k-points): 6 s on 4 vCPUs (AMD EPYC)."]}}